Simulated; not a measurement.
{"material": "amorphous Sb₂₉Ge₂₂Te₄₉", "family": "selector and phase-change alloys", "design": {"base": "Te", "second": "Sb", "second_percent": 29, "third": "Ge", "third_percent": 22, "fourth": null, "fourth_percent": 0}, "nominal_atomic_percent": {"Ge": 22.0, "Sb": 29.0, "Te": 49.0}, "method": "One cell of this glass, which learned potentials quenched from the melt and DFT then relaxed. One cell's values scatter about the glass's. The melts were cooled under a load, which was chosen to bring six trial glasses near their measured densities. So fast a quench leaves more disorder than a real glass has, and the composition may really crystallise or unmix. VASP then calculated the cells in r²SCAN+rVV10 at one k-point, without spin. A cell counts as relaxed if no force is over 0.15 eV/Å. A learned potential proposes how the ions follow a strain or a field, and directions in which it slides are pinned. That can leave one cell's modulus a fifth too high. The moduli are Voigt's averages, an upper bound. Neighbours are counted within 0.4 Å of the sum of their covalent radii but not across four-membered rings, and their means are over the atoms. The mean bond length averages each kind of bond's median. The formation energy is from the elements' crystals and molecules, whose runs had their own cutoff and k-meshes, with no correction. The electrons' responses are plain r²SCAN's. The spectrum is of independent electrons on a finer mesh, with the empty bands raised by HSE06's shift. Tauc's line is fitted where α is 100,000 to 400,000 per cm. The index is at 1550 nm, from that spectrum alone. The index leaves out the defects' absorption, below the Tauc gap or under 0.25 eV in r²SCAN. A nearly gapless cell's index can be a fifth from the others'.", "check_against_measurements": {"summary": "Against measurements on chalcogenide films and glasses, this method's mean error, and its root-mean-square error in a change, were: density 3% low and 4% (32 cases, and 1 with no value); Young's modulus 14% low and 20% (32 cases); index 7% high and 11% (18 cases); dielectric constant κ 4% high and 24% (8 cases, and 2 with no value); Tauc gap 22% low and 29% (27 cases). Over amorphous materials of all sorts, they were 1% high and 2% for 50 bond lengths, and 1% high and 13% for 53 coordination numbers. Between like materials the Tauc gap did no better than predicting no change. There were too few cases to judge dielectric constant κ. No formation energy or thermal conductivity was compared.", "properties": {"density": {"bar": "met", "least_change_taken_as_resolved": "10%"}, "Young's modulus": {"bar": "missed, with an error in a change of 20%, against a bar of 13% and 44% for predicting no change", "least_change_taken_as_resolved": "22%"}, "refractive index": {"bar": "missed, with an error in a change of 11%, against a bar of 3.5% and 22% for predicting no change", "least_change_taken_as_resolved": "13%"}, "mean bond length": {"bar": "missed, with an error in a change of 2.7% among films, against a bar of 2% and 22% for predicting no change", "least_change_taken_as_resolved": "4%"}, "mean coordination number": {"bar": "missed, with an error in a change of 13% (15% among films), against a bar of 10% and 69% for predicting no change", "least_change_taken_as_resolved": "17%"}}, "failed": {"Tauc gap, between like materials": "an error in a change of 29%, against a bar of 9% and 24% for predicting no change"}}, "atoms_in_the_cell": {"Ge": 22, "Sb": 30, "Te": 50}, "density_g_per_cm3": 5.757, "youngs_modulus_gpa": 27.64, "mean_coordination": 2.902, "mean_bond_length_angstrom": 2.808, "formation_energy_ev_per_atom": 0.04, "refractive_index": 5.303, "tauc_gap_ev": 0.498, "bulk_modulus_gpa": 22.047, "shear_modulus_gpa": 10.704, "electronic_dielectric_constant": 20.754, "hse06_gap_between_levels_at_gamma_ev": 0.794, "failures": [], "structure_from_the_learned_potential": {"cubic_cell_side_angstrom": 14.846, "positions_angstrom": {"Ge": [[0.592, 12.027, 3.2], [11.627, 8.064, 9.224], [12.377, 0.098, 10.364], [13.209, 0.941, 3.29], [4.902, 12.352, 11.966], [10.906, 9.442, 7.18], [12.657, 8.162, 1.648], [0.33, 7.459, 8.19], [1.786, 0.581, 11.893], [10.153, 8.163, 5.17], [1.707, 4.389, 13.339], [14.404, 8.494, 5.889], [7.814, 9.078, 1.281], [11.277, 6.073, 4.459], [2.831, 0.752, 3.524], [4.911, 10.699, 3.573], [7.383, 8.784, 11.206], [1.49, 12.245, 14.015], [11.82, 11.42, 12.685], [10.812, 3.701, 5.069], [3.151, 4.897, 8.296], [10.152, 8.794, 0.56]], "Sb": [[6.065, 12.399, 14.817], [3.582, 13.246, 6.642], [3.619, 8.96, 0.412], [13.994, 9.841, 12.943], [12.181, 5.683, 14.647], [0.341, 0.476, 7.956], [8.914, 2.21, 12.289], [6.125, 5.118, 12.471], [7.031, 6.867, 2.559], [14.559, 2.576, 13.6], [5.103, 2.676, 0.915], [12.783, 2.271, 6.256], [9.611, 5.982, 10.156], [1.407, 11.41, 7.372], [8.395, 12.75, 13.146], [1.738, 1.158, 1.061], [11.057, 14.755, 6.512], [2.629, 3.227, 4.485], [12.625, 14.026, 12.865], [5.632, 6.257, 8.443], [13.206, 7.089, 12.322], [8.757, 12.346, 9.705], [9.257, 2.878, 3.067], [4.148, 8.253, 6.722], [5.355, 1.256, 9.679], [5.125, 14.348, 4.026], [6.478, 1.499, 5.691], [1.249, 6.789, 12.265], [11.534, 3.506, 8.626], [2.24, 5.024, 1.019]], "Te": [[12.886, 10.613, 5.93], [8.824, 0.35, 4.522], [4.88, 7.358, 10.892], [6.401, 9.593, 13.986], [8.202, 7.93, 8.645], [13.876, 9.405, 9.751], [6.688, 14.422, 7.845], [10.035, 1.036, 9.716], [5.25, 3.855, 3.561], [9.781, 0.128, 14.221], [2.247, 6.164, 6.145], [12.226, 3.758, 12.429], [4.785, 6.339, 0.033], [10.183, 10.213, 10.958], [2.796, 9.455, 8.901], [6.496, 0.301, 1.603], [5.492, 11.207, 6.086], [1.048, 7.564, 0.652], [0.28, 13.094, 11.671], [4.361, 8.146, 3.2], [14.129, 2.075, 10.113], [11.93, 13.591, 4.079], [1.659, 9.927, 4.958], [13.074, 13.33, 8.407], [8.95, 6.677, 12.796], [3.03, 2.373, 7.24], [7.333, 11.346, 2.578], [3.226, 14.452, 14.037], [7.582, 7.898, 5.141], [3.762, 3.268, 12.183], [14.398, 14.268, 1.299], [13.772, 6.8, 3.819], [2.97, 10.536, 12.496], [0.953, 5.2, 9.81], [7.393, 3.863, 10.078], [9.255, 11.506, 7.024], [10.391, 11.51, 0.048], [12.711, 6.168, 7.509], [13.914, 10.417, 0.97], [3.124, 12.004, 2.034], [3.404, 13.988, 10.187], [1.11, 14.197, 4.931], [11.405, 2.053, 1.511], [14.197, 4.112, 1.228], [7.54, 3.68, 14.736], [9.149, 4.025, 7.019], [10.882, 9.706, 3.134], [6.158, 11.08, 9.865], [6.652, 0.483, 12.111], [9.898, 5.925, 2.148]]}}, "structure_relaxed_by_dft": {"cubic_cell_side_angstrom": 14.97, "positions_angstrom": {"Ge": [[0.643, 11.898, 3.261], [11.797, 8.097, 9.289], [12.541, 0.079, 10.376], [13.222, 1.035, 3.308], [5.082, 12.313, 12.121], [11.039, 9.547, 7.233], [12.624, 8.222, 1.66], [0.468, 7.392, 8.217], [1.96, 0.56, 12.058], [10.194, 8.24, 5.232], [1.756, 4.457, 13.345], [14.512, 8.467, 5.861], [7.822, 9.144, 1.264], [11.339, 6.182, 4.478], [2.846, 0.835, 3.652], [4.901, 10.816, 3.676], [7.492, 8.891, 11.349], [1.402, 12.291, 14.018], [11.976, 11.518, 12.831], [10.842, 3.831, 5.111], [3.307, 5.05, 8.345], [10.18, 8.873, 0.536]], "Sb": [[6.183, 12.48, 0.003], [2.686, 13.638, 7.206], [3.588, 8.94, 0.472], [14.137, 9.92, 13.167], [12.166, 5.629, 14.601], [0.382, 0.528, 7.767], [9.102, 2.112, 12.373], [6.248, 5.172, 12.599], [7.084, 6.893, 2.596], [14.727, 2.61, 13.627], [5.176, 2.643, 0.944], [12.902, 2.452, 6.154], [9.71, 5.97, 10.295], [0.975, 11.234, 7.601], [8.498, 12.782, 13.256], [1.719, 1.18, 1.14], [11.169, 0.101, 6.516], [2.517, 3.365, 4.657], [12.844, 14.136, 12.874], [5.845, 6.449, 8.455], [13.282, 7.193, 12.395], [8.849, 12.462, 9.789], [9.296, 2.988, 3.098], [4.345, 8.523, 6.77], [5.524, 1.242, 9.806], [5.155, 14.507, 4.13], [6.523, 1.583, 5.793], [1.246, 6.832, 12.224], [11.676, 3.591, 8.605], [2.166, 5.036, 0.963]], "Te": [[12.999, 10.655, 5.834], [8.884, 0.449, 4.594], [5.039, 7.421, 10.984], [6.36, 9.688, 14.101], [8.343, 8.021, 8.811], [14.117, 9.345, 9.827], [6.755, 14.564, 7.885], [10.161, 0.994, 9.794], [5.143, 3.886, 3.612], [9.91, 0.039, 14.266], [2.391, 6.213, 6.126], [12.372, 3.744, 12.436], [4.785, 6.339, 0.057], [10.425, 10.38, 11.01], [2.794, 9.434, 8.938], [6.573, 0.314, 1.786], [5.28, 11.417, 6.154], [1.025, 7.555, 0.607], [0.369, 13.275, 11.651], [4.35, 8.26, 3.236], [14.351, 1.994, 10.167], [12.012, 13.766, 4.14], [1.686, 10.012, 5.093], [13.258, 13.501, 8.326], [9.104, 6.715, 12.939], [3.143, 2.501, 7.337], [7.332, 11.397, 2.613], [3.188, 14.496, 14.294], [7.616, 7.958, 5.182], [3.871, 3.314, 12.273], [14.498, 14.447, 1.398], [13.841, 6.843, 3.752], [3.005, 10.696, 12.528], [1.046, 5.146, 9.854], [7.496, 3.954, 10.169], [9.433, 11.664, 7.136], [10.459, 11.586, 0.064], [12.872, 6.174, 7.588], [13.906, 10.511, 1.033], [3.12, 12.023, 2.076], [3.663, 14.054, 10.432], [1.069, 14.219, 4.89], [11.406, 2.082, 1.543], [14.265, 4.137, 1.091], [7.589, 3.657, 14.927], [9.224, 4.107, 7.125], [10.882, 9.767, 3.142], [6.277, 11.105, 9.947], [6.793, 0.462, 12.23], [9.951, 5.982, 2.17]]}}, "run_times": ["melt and quench on a learned NEP in LAMMPS, and an anneal on PET-MAD-S 1.6, 6 runs (98 to 102 atoms): 733 to 1,101 s each on 4 vCPUs (Intel Xeon).", "r²SCAN+rVV10 relaxation in VASP, 6 runs (98 to 102 atoms): 501 to 2,069 s each on 16 vCPUs (AMD EPYC, Intel Xeon).", "r²SCAN response to a field in VASP, with no result, 3 runs: 99 to 137 s each on 16 vCPUs (AMD EPYC).", "r²SCAN+rVV10 elastic constants in VASP, 6 runs (98 to 102 atoms): 835 to 1,507 s each on 16 vCPUs (AMD EPYC, Intel Xeon).", "HSE06 levels in VASP, 4 runs (98 to 102 atoms): 181 to 220 s each on 16 vCPUs (AMD EPYC, Intel Xeon).", "r²SCAN optical spectrum in VASP, 4 runs (98 to 102 atoms): 482 to 658 s each on 16 vCPUs (AMD EPYC).", "r²SCAN response to a field in VASP (102 atoms): 1,546 s on 16 vCPUs (Intel Xeon).", "r²SCAN+rVV10 force constants in VASP (102 atoms): 703 s on 16 vCPUs (AMD EPYC)."]}